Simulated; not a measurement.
{"film": "amorphous In–Ga oxide (In:Ga = 2:1)", "defect": "an oxygen vacancy", "method": "Plane-wave PAW DFT in VASP 6.6.1, with the potentials In_d, Ga_d_GW, Zn, O and H, at 450 eV, in a periodic amorphous cell of about 72 metal atoms, made self-consistent at the one k-point (¼, ¼, ¼). Each run begins with a rough one in PBEsol, which in a charged cell gives a BRMIX warning, as it starts from neutral atoms. Every run is a single point at a structure that r²SCAN relaxed in our DFT code, in a cell that a learned potential had quenched. A defect's structure is a minimum from a search about one site. It needn't be the lowest there, nor its charge the stable one. The cell has one defect for about 100 O, and a uniform background cancels any charge. Its O are matched to the perfect film's by the least movement, which also names any vacant site, and a distance from the defect is from the nearest of that site and its H. The O K edge is the absorption of X-rays by one O's 1s electron, in the dipole approximation, as the mean of three polarisations. The cell is made self-consistent, without spin, with a whole 1s electron or half of one taken from that O and from the cell, in the meta-GGA r²SCAN or LAK. With that density held, the empty levels are found at four special k-points. A line's energy is its level, plus the cost in total energy of the whole hole in the same functional, plus one constant for each method, which puts crystalline ZnO's highest peak at 537.6 eV, the median of seven published spectra, which span 1.1 eV. Lines are Gaussians, 1 eV wide at half height, and there are no vibrations or excitations of a second electron. Everything is for 528 to 548 eV. The edge is where the cross-section first reaches 0.25 Mb, the mean energy is weighted by it, and a peak is a maximum that stands out by 3% of the highest. An initial-state shift is the depth of r²SCAN's 1s level with no hole, less the mean in the perfect cell. For that, the levels of the half of the atoms that lie furthest from the defect are aligned with the perfect cell's. The O is the hydroxyl's, or at a vacancy the one within 4 Å whose level the vacancy changes most, up or down. It's compared with the O at the same site of the perfect film. A film's spectrum would be the mean over all its O. In, Ga and Zn count as bonded to O within 2.65, 2.35 and 2.5 Å, and to H within 2.45, 2.2 and 2.25, and H to O within 1.3.", "film's_making": "The film is modelled by 8 cubic, periodic and stoichiometric cells of 180 atoms, with no surface and no hydrogen of their own. A learned potential cooled each from a melt, at 10 K/ps from 1,900 to 700 K, at no pressure. r²SCAN relaxed the cells to zero pressure, though a cube keeps a shear stress of about 1 GPa, and aged them: it put a vacancy (neutral, and +2) or a proton at each O, or a hydride beside each metal atom, relaxed, undid that and relaxed again, and kept any form that was over 0.04 eV lower with no O–O or metal–metal bond. A wider search can still find lower ones. A sputtered or ALD film isn't made so, and its structure may differ.", "known_errors": "At three sites in r²SCAN with a whole hole, a 3×3×3 mesh in place of the four k-points changed the cross-section by 1% on average, and moved the edge and peaks by at most 0.1 eV, though a faint peak can come or go. No larger cell was tried, and no second code has repeated a spectrum.", "lab_check": "Six measured peaks of crystalline β-Ga₂O₃, In₂O₃ and Mg(OH)₂ were compared with our nearest ones. On the scale that we had fixed beforehand, from the highest peaks of ZnO and MgO, r²SCAN's with a whole hole were 1.0 eV off on average, or 30% of the peaks' spacing, which misses our bar of 15%. That matched different peaks of MgO, so after seeing the spectra we set the scale here on ZnO alone. On it the miss is 0.5 eV (15%) with a whole hole in either functional, which is no fresh test. Half a hole does as well on the oxides, but gives no separate first peak in the hydroxide. The heights weren't checked, and we found no measured spectrum of a film like these or of a defect.", "series": "O K edges: oxygen vacancies in amorphous In–Ga oxide (In:Ga = 2:1)", "cell": {"name": "cell 3, site 81", "atoms_with_no_defect": "In48 Ga24 O108", "side_Å": 13.19, "film's_density_g/cm³": 6.44}, "charge": "0", "metals_about_the_vacant_site_in_the_perfect_film": "In2Ga2", "atoms_within_4_Å_of_the_defect_or_described_below,_by_their_numbers_in_this_cell,_xyz_in_Å": "the vacant site: 0.00 0.00 0.00; Ga 54: 0.50 0.06 1.48; Ga 58: -1.67 0.02 0.14; O 86: -1.93 0.25 -1.73; In 19: 0.66 -2.10 -1.47; O 131: 1.16 -2.35 0.51; O 87: 2.40 0.09 1.22; In 7: 2.32 1.36 -0.84; O 119: 2.31 -0.68 -1.50; O 102: 0.57 1.83 2.20; O 88: 0.65 1.87 -2.14; O 151: 0.00 -1.16 2.85; O 178: -2.45 1.30 1.37; O 95: -2.93 -1.35 0.41; O 72: 0.19 -0.85 -3.25; Ga 64: -0.66 1.03 -3.19; Ga 67: 0.36 -2.91 2.07; Ga 69: -1.25 2.38 2.40; In 3: 3.29 -1.71 0.34; O 137: -1.14 -2.94 -2.06", "about_this_form": ["The film doesn't go back once this defect is undone, so its changes include a lasting rearrangement."], "O": "atom 87", "is": "the most changed O within 4 Å", "neighbours_(and_how_many_O_each_metal_has)": "Ga at 1.92 Å (3 O), In at 2.19 Å (6 O), In at 2.21 Å (5 O), In at 2.42 Å (6 O)", "from_the_defect_Å": 2.7, "in_the_perfect_film": "Ga at 1.84 Å (4 O), In at 2.14 Å (6 O), In at 2.15 Å (5 O)", "moved_from_there_Å": 0.36, "initial-state_shift_in_r²SCAN_eV": 0.72, "of_which_the_change_from_the_perfect_film_eV": 0.28, "absorption_in_the_perfect_film": {"cross-section_in_Mb_at_every_0.5_eV_from_528_eV": {"r²SCAN, whole hole": "0.00 0.00 0.00 0.00 0.00 0.00 0.01 0.06 0.20 0.45 0.68 0.93 1.22 1.26 0.94 0.68 0.76 0.93 0.89 0.75 0.66 0.55 0.48 0.48 0.50 0.54 0.52 0.45 0.38 0.33 0.29 0.25 0.26 0.27 0.26 0.26 0.27 0.31 0.37 0.41 0.41", "r²SCAN, half a hole": "0.00 0.00 0.00 0.00 0.00 0.01 0.04 0.12 0.27 0.43 0.59 0.77 1.00 1.21 1.05 0.83 0.94 1.16 1.17 1.03 0.87 0.69 0.62 0.63 0.71 0.72 0.66 0.57 0.51 0.43 0.35 0.32 0.31 0.30 0.29 0.29 0.31 0.38 0.42 0.44 0.44", "LAK, whole hole": "0.00 0.00 0.00 0.00 0.00 0.00 0.01 0.06 0.21 0.47 0.68 0.91 1.19 1.25 0.95 0.70 0.75 0.89 0.83 0.71 0.63 0.54 0.47 0.47 0.48 0.50 0.49 0.43 0.36 0.33 0.30 0.26 0.26 0.27 0.26 0.26 0.27 0.31 0.37 0.39 0.40"}, "peaks_in_eV_(and_Mb)": {"r²SCAN, whole hole": "534.3 (1.29), 536.6 (0.94), 540.6 (0.54)", "r²SCAN, half a hole": "534.5 (1.21), 536.7 (1.20), 540.3 (0.73)", "LAK, whole hole": "534.3 (1.27), 536.6 (0.89)"}, "edge_eV": {"r²SCAN, whole hole": 532.11, "r²SCAN, half a hole": 531.95, "LAK, whole hole": 532.08}, "mean_energy_eV": {"r²SCAN, whole hole": 538.24, "r²SCAN, half a hole": 538.49, "LAK, whole hole": 538.23}}, "absorption_with_the_defect": {"cross-section_in_Mb_at_every_0.5_eV_from_528_eV": {"r²SCAN, whole hole": "0.00 0.00 0.00 0.00 0.00 0.00 0.03 0.19 0.59 0.90 0.92 1.02 1.08 0.83 0.61 0.60 0.58 0.59 0.58 0.53 0.50 0.52 0.57 0.58 0.57 0.54 0.51 0.49 0.53 0.52 0.44 0.40 0.42 0.39 0.35 0.34 0.34 0.37 0.38 0.35 0.32", "r²SCAN, half a hole": "0.00 0.00 0.00 0.00 0.00 0.03 0.10 0.31 0.65 0.88 1.00 1.15 1.14 0.91 0.79 0.74 0.73 0.73 0.69 0.64 0.61 0.67 0.70 0.71 0.69 0.65 0.60 0.63 0.67 0.60 0.51 0.51 0.48 0.43 0.41 0.40 0.43 0.45 0.41 0.37 0.39", "LAK, whole hole": "0.00 0.00 0.00 0.00 0.00 0.01 0.04 0.23 0.64 0.88 0.86 0.98 1.06 0.83 0.61 0.59 0.56 0.57 0.55 0.49 0.47 0.49 0.55 0.55 0.53 0.52 0.49 0.48 0.51 0.52 0.45 0.40 0.41 0.38 0.34 0.33 0.34 0.36 0.37 0.34 0.32"}, "peaks_in_eV_(and_Mb)": {"r²SCAN, whole hole": "533.8 (1.09), 539.3 (0.59), 542.2 (0.54), 546.9 (0.38)", "r²SCAN, half a hole": "533.7 (1.19), 539.5 (0.71), 541.9 (0.67), 546.4 (0.46)", "LAK, whole hole": "533.9 (1.07), 539.2 (0.56), 542.3 (0.52), 546.9 (0.37)"}, "edge_eV": {"r²SCAN, whole hole": 531.6, "r²SCAN, half a hole": 531.4, "LAK, whole hole": 531.53}, "mean_energy_eV": {"r²SCAN, whole hole": 538.43, "r²SCAN, half a hole": 538.49, "LAK, whole hole": 538.41}}, "change_from_the_perfect_film_eV": {"edge": {"r²SCAN, whole hole": -0.52, "r²SCAN, half a hole": -0.55, "LAK, whole hole": -0.55}, "mean energy": {"r²SCAN, whole hole": 0.19, "r²SCAN, half a hole": -0.01, "LAK, whole hole": 0.19}}, "run_times": ["r²SCAN ground state, with core levels and field gradients, in VASP, 2 runs (179 to 180 atoms): 629 to 1,109 s each on 16 vCPUs (AMD EPYC).", "r²SCAN single point with a core hole, and its absorption at that density, in VASP, 2 runs (179 to 180 atoms): 2,553 to 2,745 s each on 16 vCPUs (AMD EPYC).", "r²SCAN single point with half a core hole, and its absorption at that density, in VASP, 2 runs (179 to 180 atoms): 2,554 to 3,099 s each on 16 vCPUs (AMD EPYC).", "LAK single point with a core hole, and its absorption at that density, in VASP, 2 runs (179 to 180 atoms): 1,600 to 2,965 s each on 16 vCPUs (AMD EPYC).", "LAK ground state, with core levels and field gradients, in VASP, 2 runs (179 to 180 atoms): 600 to 1,171 s each on 16 vCPUs (AMD EPYC, Intel Xeon)."]}